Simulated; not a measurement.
{"formula": "Ti2Co4Ga3", "space_group": "P-3m1", "property": "Bader charges", "method": {"name": "r²SCAN, with Bader's analysis of the density", "program": "our DFT code", "known_error": "In our tests on over 100 crystals, our DFT code's and VASP's mean charges of an element differed by 0.01 e in the median, and by about 0.3 e at most, in perchlorates, where our DFT code's match a calculation with all the electrons."}, "notes": ["Sites are numbered by element in the order of the structure's list, and are given only where an element's atoms differ by 0.05 e or more.", "A Bader charge is not an oxidation state: in a salt it's usually smaller, and in an alloy it also counts how the atoms share the space.", "Our own script averages the atoms' charges, and gives any maximum of the density on a bond between two like atoms of a non-metal or metalloid to those atoms.", "Electrons between the atoms, as in an electride, count as an atom's unless the density has a maximum there.", "The remaining notes are on the crystal's structure and ground state.", "r²SCAN puts the magnetic metals Cr, Fe and Co too low in energy beside many of their compounds, so one that has been made can seem unstable, most of all where that element is among its competing phases.", "r²SCAN can give a metal moments that are too large, or that the real one lacks, and can choose the wrong order."], "caution": "The crystal's structure or ground state is in some doubt; see the notes after the results.", "structure": {"cell": {"a": 4.176, "c": 7.633}, "sites": [["Ti", "2d", "1/3", "2/3", 0.2122], ["Co", "2c", 0, 0, 0.3453], ["Co", "2d", "1/3", "2/3", 0.8914], ["Ga", "1a", 0, 0, 0], ["Ga", "2d", "1/3", "2/3", 0.5772]], "relaxed_in": "r²SCAN", "starting_structure": "a calculated one from the Alexandria database"}, "values": {"mean_charges_e": {"Ti": 1.34, "Co": -0.57, "Ga": -0.13}, "charges_of_unlike_sites_e": {"Co1": -0.48, "Co2": -0.67}, "mean_basin_volumes_Å3": {"Ti": 9.7, "Co": 13.6, "Ga": 13.9}}, "ground_state": {"method": "r²SCAN", "program": "our DFT code", "energy_above_hull_meV_per_atom": 80, "magnetic_order": "ferromagnetic", "kind_of_order_is_decided_in_this_method": false}, "notes_on_the_results": {"notes": ["The remaining notes are on the crystal's structure and ground state.", "The crystal's relaxation began in space group C2/m with 9 atoms in the primitive cell, and ended within 0.03 Å of the higher symmetry of space group P-3m1.", "The magnetic order is undecided, since the lowest states are too close to rank with confidence."]}, "run_times": {"this_property": ["Our DFT code, r²SCAN single point with Bader charges (9 atoms, 768 k-points, spin-polarised): 62 s on 16 vCPUs (AMD EPYC)."]}}